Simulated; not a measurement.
{"formula": "ZrPd3", "space_group": "P6_3/mmc", "property": "Bader charges", "method": {"name": "r²SCAN, with Bader's analysis of the density", "program": "our DFT code", "known_error": "In our tests on over 100 crystals, our DFT code's and VASP's mean charges of an element differed by 0.01 e in the median, and by about 0.3 e at most, in perchlorates, where our DFT code's match a calculation with all the electrons."}, "notes": ["A Bader charge is not an oxidation state: in a salt it's usually smaller, and in an alloy it also counts how the atoms share the space.", "Our own script averages the atoms' charges, and gives any maximum of the density on a bond between two like atoms of a non-metal or metalloid to those atoms.", "Electrons between the atoms, as in an electride, count as an atom's unless the density has a maximum there."], "structure": {"cell": {"a": 5.643, "c": 9.282}, "sites": [["Zr", "2a", 0, 0, 0], ["Zr", "2c", "1/3", "2/3", 0.25], ["Pd", "6g", 0.5, 0, 0], ["Pd", "6h", 0.8304, 0.6608, 0.25]], "relaxed_in": "r²SCAN", "starting_structure": "a measured one from the Crystallography Open Database"}, "values": {"mean_charges_e": {"Zr": 1.82, "Pd": -0.61}, "mean_basin_volumes_Å3": {"Zr": 12.5, "Pd": 17.2}}, "ground_state": {"method": "r²SCAN", "program": "our DFT code", "energy_above_hull_meV_per_atom": 0, "magnetic_order": "none"}, "run_times": {"this_property": ["Our DFT code, r²SCAN single point with Bader charges (16 atoms, 486 k-points): 33 s on 4 vCPUs (AMD EPYC)."]}}